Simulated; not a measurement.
{"material": "amorphous SiO₂/largely crystalline HfO₂ with an oxide layer of 75% Sc and 25% Gd", "family": "dipole layers between amorphous silica and largely crystalline hafnia", "design": {"dopant": "Sc", "codopant": "Gd", "share": 25}, "added_cations_1e14_per_cm2": {"Gd": 1.81, "Sc": 5.44}, "method": "Learned potentials made this structure. NEP89 quenched the two films, and PET-MAD relaxed them, and then, with every mass set to 25 u, melted the middle of the stack at 5000 K, held it at 3200 K for 4.5 ps, cooled it to 1400 K in 9 ps and then to 100 K, and relaxed it. r²SCAN in VASP at 420 eV (PAW, Γ point, dipole correction) then relaxed it for up to 12 steps, towards 0.12 eV/Å. Atoms tagged 0 stayed where the potentials put them, and those tagged 2 moved as one body. A threshold shift is the vacuum step of a blank, which is the same stack with a layer of HfO₂, less this stack's. The learned potential is poor for open 4f shells, so it melted Y in place of Gd, and only the DFT relaxation tells the two apart. There Gd is trivalent, with its 4f electrons held in the core, so their levels are left out of the gap. Our DFT code has no PAW file of Eu, Gd or Yb with 4f in the core, so VASP calculated these cells. The undoped ones are our DFT code's.", "check_against_measurements": "This method missed its check: for six elements, differences between mean shifts were 0.32 V off, where 0.25 was allowed and predicting no change gives 0.44. That supports a large change's direction, and not its size. The other quantities are unchecked. Measured with Gd alone, in other stacks: about −0.35 V from a cap of unknown dose, though +0.11 V without the gate's silicon overlayer (Caraveo-Frescas et al., Applied Physics Letters, 2012). Measured with Sc alone, in other stacks: −0.05 V for a whole film of its oxide, with fixed charge taken out (Adachi et al., ECS Transactions 11(4), 157, 2007).", "limits": "There is no silicon channel, gate metal or fixed charge, and the layer was put at the interface by hand. The potentials have no explicit long-range electrostatics. PET-MAD's energies favour large dipoles more than r²SCAN's do, so it probably exaggerates differences between layers. The slab's free faces can set its gap. The melt's height is fixed by an assumed volume for each oxide, which the added thickness mostly repeats.", "note": "This is one small glass. Its step scatters from glass to glass by 0.6 to 1.2 V, depending on the layer, so only the mean of many is a prediction. A state's shares are of its weight inside VASP's PAW spheres, and another division would give other shares.", "zero_of_the_shifts": "The blank only adds HfO₂ to HfO₂, which should shift nothing, yet its vacuum step lies 0.26 ± 0.05 V from that of the stack with no layer, for an unknown cause. So the zero of these shifts is unsure by about that much, and those from the blank were mostly more negative than the measured ones.", "threshold_shift_of_all_cells_V": {"mean": -0.302, "standard_error": 0.073, "cells": 128, "mean_from_the_stack_with_no_layer": -0.037}, "r2SCAN": {"vacuum_step_hafnia_less_silica_eV": -1.219, "slab_gap_eV": 4.306, "highest_filled_state_shares": {"O": 0.96, "Si": 0.01, "Hf": 0.01, "Gd": 0.01, "Sc": 0.02}, "lowest_empty_state_shares": {"O": 0.15, "Si": 0.0, "Hf": 0.85, "Gd": 0.0, "Sc": 0.01}, "threshold_shift_V": 0.117, "largest_force_left_eV_per_angstrom": 0.273, "dopants": {"Gd": {"effective_coordination_number": 6.31, "oxygen_bond_angstrom": 2.355, "share_of_its_oxygens_on_Si": 0.36, "share_of_its_oxygens_on_Hf": 0.64}, "Sc": {"effective_coordination_number": 4.97, "oxygen_bond_angstrom": 2.079, "share_of_its_oxygens_on_Si": 0.5, "share_of_its_oxygens_on_Hf": 0.54}}, "Si_O_Si_bridges": 41, "oxygens_on_one_Si": 14, "O_O_bonds": 0}, "structure_from_the_learned_potentials": {"cell_angstrom": [10.5, 10.5, 29.0], "elements": "O Si O Si O O Si Si O Si O Si O O O O Si O O O O Si Si O O O Si O O O O O Si O O O O Si O O O O Si O O Si Si Si O O O Si O O Si O O O O O O Si Si O O O O O Si Si Si Si O O O O O Hf O Hf O Hf O O O O Hf O O O Hf O O O Hf Hf O O O O O Hf O O O Hf O O O O O Hf Hf Hf Hf Hf Hf O O Hf O O O O Hf Hf O Hf O O Hf O Hf O O O O Hf Hf Hf O O O O O O Gd O O O O O O O O Sc Sc Sc Sc O Gd Sc Sc O", "tags": "11000111100000111010100001100110101010001001010000001100100111111111110012121112111122121221121111122122122212211212212221221212222211112212121111111111111111111111", "positions_angstrom": [[5.684, 0.403, 16.523], [4.942, 3.343, 10.388], [5.775, 4.204, 5.615], [0.482, 7.724, 6.259], [7.397, 4.171, 7.625], [3.319, 3.431, 9.874], [5.432, 9.305, 10.988], [5.546, 1.261, 12.98], [5.203, 5.829, 15.492], [7.151, 4.893, 6.178], [1.87, 5.605, 8.494], [2.647, 4.184, 8.504], [4.549, 8.046, 6.516], [10.038, 4.964, 7.49], [6.342, 2.799, 9.618], [7.423, 5.677, 10.405], [5.921, 6.243, 10.074], [0.224, 9.252, 5.714], [8.197, 7.928, 9.951], [6.677, 8.81, 7.629], [3.508, 4.481, 13.925], [1.114, 0.074, 6.167], [10.056, 5.0, 5.859], [2.691, 8.866, 8.42], [0.391, 0.531, 7.535], [2.245, 8.178, 15.037], [1.922, 4.546, 14.454], [0.072, 7.45, 7.834], [1.223, 1.496, 5.386], [10.073, 5.944, 9.932], [9.37, 6.672, 14.739], [8.544, 4.627, 5.354], [2.577, 9.809, 9.71], [0.797, 4.043, 5.378], [1.501, 2.957, 14.305], [3.434, 2.932, 5.67], [6.546, 9.91, 9.945], [5.918, 7.465, 7.148], [4.088, 4.281, 7.769], [10.306, 6.548, 5.376], [0.953, 5.502, 13.53], [8.363, 1.619, 7.72], [0.286, 5.98, 8.515], [9.256, 6.658, 12.183], [2.669, 10.062, 6.22], [8.75, 6.572, 10.645], [9.507, 0.617, 8.342], [7.537, 9.067, 8.975], [5.611, 6.534, 8.44], [2.092, 7.518, 6.207], [8.942, 9.605, 8.447], [4.738, 3.371, 6.572], [9.132, 4.305, 13.421], [9.983, 1.194, 9.776], [7.131, 2.637, 8.11], [1.788, 3.089, 7.632], [6.218, 4.143, 13.777], [5.706, 2.26, 7.343], [6.842, 6.506, 6.21], [1.162, 1.86, 11.622], [3.92, 9.577, 10.546], [9.81, 5.738, 13.439], [4.971, 4.412, 14.695], [5.08, 4.97, 10.622], [5.597, 10.217, 12.348], [4.867, 2.298, 11.749], [5.605, 7.647, 10.93], [1.174, 9.71, 10.578], [0.956, 0.876, 10.402], [1.987, 9.734, 14.569], [1.808, 2.898, 5.994], [3.081, 8.616, 6.854], [0.359, 0.332, 17.913], [1.957, 9.007, 23.642], [8.08, 4.511, 16.238], [5.457, 9.005, 23.638], [3.587, 0.235, 18.045], [0.156, 6.804, 19.501], [9.023, 0.218, 19.993], [3.708, 2.608, 23.204], [0.017, 3.027, 17.704], [3.611, 1.544, 19.586], [7.979, 0.71, 17.722], [5.006, 3.423, 16.042], [3.71, 4.077, 21.813], [7.21, 4.076, 21.822], [5.514, 4.494, 17.933], [1.966, 6.564, 23.586], [1.865, 8.013, 19.788], [0.207, 4.08, 21.825], [7.207, 2.603, 23.208], [0.367, 9.918, 14.843], [5.538, 0.541, 19.84], [8.957, 6.563, 23.593], [3.619, 6.793, 19.531], [0.187, 1.674, 19.485], [5.422, 8.133, 16.27], [7.011, 3.291, 18.491], [1.951, 5.433, 19.885], [1.961, 3.756, 23.634], [7.211, 1.351, 21.622], [4.047, 1.554, 16.207], [3.716, 6.606, 21.627], [0.2, 1.354, 21.627], [0.316, 8.238, 17.68], [5.46, 5.195, 22.11], [0.205, 9.326, 21.828], [7.21, 6.604, 21.631], [7.135, 8.769, 18.336], [3.706, 9.325, 21.821], [8.955, 3.755, 23.642], [8.876, 4.259, 18.158], [1.827, 4.247, 17.953], [3.709, 7.857, 23.214], [1.876, 9.461, 18.375], [0.207, 7.859, 23.221], [8.957, 5.196, 22.117], [1.908, 0.211, 20.008], [5.459, 1.312, 23.574], [7.208, 7.856, 23.218], [3.706, 1.351, 21.622], [9.046, 2.784, 19.724], [7.21, 9.323, 21.823], [5.459, 6.561, 23.587], [5.268, 9.316, 17.858], [0.206, 2.608, 23.212], [5.39, 5.451, 19.888], [5.458, 10.439, 22.104], [0.21, 6.606, 21.636], [8.955, 9.007, 23.646], [1.956, 10.443, 22.11], [5.455, 3.754, 23.634], [7.146, 7.14, 19.602], [3.665, 5.577, 17.847], [8.957, 1.75, 15.408], [8.888, 5.482, 19.911], [1.956, 1.316, 23.578], [8.956, 10.443, 22.111], [7.404, 1.511, 19.443], [1.96, 5.196, 22.112], [9.047, 7.995, 19.679], [8.954, 1.313, 23.585], [3.393, 8.174, 17.794], [5.22, 8.047, 19.63], [2.53, 0.231, 15.762], [2.446, 2.631, 16.853], [0.544, 1.609, 15.967], [2.412, 10.396, 13.19], [4.448, 2.963, 18.591], [8.549, 8.932, 16.088], [2.005, 5.201, 15.94], [6.917, 1.444, 13.809], [7.066, 6.026, 17.933], [0.124, 5.497, 17.97], [1.906, 2.77, 19.526], [9.023, 9.492, 18.238], [2.581, 1.853, 12.896], [10.381, 8.163, 15.646], [3.627, 7.019, 16.119], [2.314, 0.9, 9.416], [7.288, 6.781, 15.882], [7.92, 3.313, 14.53], [7.637, 0.354, 15.72], [4.347, 1.522, 14.108]]}, "structure_after_r2SCAN": {"cell_angstrom": [10.5, 10.5, 29.0], "elements": "O Si O Si O O Si Si O Si O Si O O O O Si O O O O Si Si O O O Si O O O O O Si O O O O Si O O O O Si O O Si Si Si O O O Si O O Si O O O O O O Si Si O O O O O Si Si Si Si O O O O O Hf O Hf O Hf O O O O Hf O O O Hf O O O Hf Hf O O O O O Hf O O O Hf O O O O O Hf Hf Hf Hf Hf Hf O O Hf O O O O Hf Hf O Hf O O Hf O Hf O O O O Hf Hf Hf O O O O O O Gd O O O O O O O O Sc Sc Sc Sc O Gd Sc Sc O", "tags": "11000111100000111010100001100110101010001001010000001100100111111111110012121112111122121221121111122122122212211212212221221212222211112212121111111111111111111111", "positions_angstrom": [[5.646, 0.68, 16.226], [4.95, 3.398, 10.314], [5.775, 4.204, 5.615], [0.482, 7.724, 6.259], [7.397, 4.171, 7.625], [3.296, 3.446, 9.88], [5.439, 9.327, 10.978], [5.514, 1.349, 12.856], [5.304, 6.053, 15.358], [7.151, 4.893, 6.178], [1.87, 5.605, 8.494], [2.647, 4.184, 8.504], [4.549, 8.046, 6.516], [10.038, 4.964, 7.49], [6.353, 2.829, 9.602], [7.414, 5.658, 10.424], [5.932, 6.272, 10.074], [0.224, 9.252, 5.714], [8.153, 7.867, 9.843], [6.677, 8.81, 7.629], [3.611, 4.929, 13.64], [1.114, 0.074, 6.167], [10.056, 5.0, 5.859], [2.691, 8.866, 8.42], [0.391, 0.531, 7.535], [2.236, 8.468, 14.727], [2.021, 4.871, 14.132], [0.072, 7.45, 7.834], [1.223, 1.496, 5.386], [10.057, 5.914, 9.922], [9.479, 6.888, 14.59], [8.544, 4.627, 5.354], [2.568, 9.805, 9.72], [0.797, 4.043, 5.378], [1.678, 3.28, 13.949], [3.434, 2.932, 5.67], [6.577, 9.925, 9.958], [5.918, 7.465, 7.148], [4.088, 4.281, 7.769], [10.306, 6.548, 5.376], [1.045, 5.82, 13.213], [8.363, 1.619, 7.72], [0.286, 5.98, 8.515], [9.23, 6.869, 12.09], [2.669, 10.062, 6.22], [8.735, 6.573, 10.597], [9.507, 0.617, 8.342], [7.537, 9.067, 8.975], [5.611, 6.534, 8.44], [2.092, 7.518, 6.207], [8.942, 9.605, 8.447], [4.738, 3.371, 6.572], [9.313, 4.49, 13.254], [9.95, 1.167, 9.78], [7.131, 2.637, 8.11], [1.788, 3.089, 7.632], [6.262, 4.461, 13.44], [5.706, 2.26, 7.343], [6.842, 6.506, 6.21], [1.021, 1.913, 11.597], [3.943, 9.561, 10.491], [9.898, 5.966, 13.291], [5.054, 4.724, 14.412], [5.052, 5.008, 10.57], [5.582, 10.275, 12.315], [4.835, 2.338, 11.617], [5.639, 7.669, 10.951], [1.154, 9.688, 10.573], [0.911, 0.856, 10.428], [2.046, 10.033, 14.241], [1.808, 2.898, 5.994], [3.081, 8.616, 6.854], [0.323, 0.657, 17.552], [1.902, 9.366, 23.259], [8.045, 4.78, 15.926], [5.402, 9.364, 23.255], [3.562, 0.538, 17.738], [0.12, 7.154, 19.137], [8.974, 0.563, 19.631], [3.652, 2.967, 22.821], [-0.017, 3.361, 17.364], [3.553, 1.883, 19.229], [7.9, 1.002, 17.409], [5.027, 3.668, 15.693], [3.655, 4.436, 21.43], [7.154, 4.435, 21.439], [5.479, 4.806, 17.543], [1.91, 6.923, 23.204], [1.834, 8.355, 19.425], [0.151, 4.439, 21.442], [7.151, 2.962, 22.826], [0.421, 10.242, 14.436], [5.492, 0.857, 19.502], [8.901, 6.922, 23.21], [3.584, 7.121, 19.166], [0.14, 2.009, 19.106], [5.353, 8.461, 15.873], [6.954, 3.614, 18.169], [1.902, 5.787, 19.516], [1.905, 4.115, 23.251], [7.156, 1.71, 21.24], [4.02, 1.855, 15.985], [3.66, 6.964, 21.245], [0.144, 1.713, 21.244], [0.294, 8.567, 17.346], [5.404, 5.554, 21.727], [0.149, 9.685, 21.445], [7.155, 6.963, 21.248], [7.115, 8.943, 17.815], [3.65, 9.684, 21.438], [8.9, 4.114, 23.259], [8.82, 4.575, 17.838], [1.756, 4.576, 17.61], [3.653, 8.216, 22.832], [1.849, 9.798, 18.016], [0.152, 8.218, 22.839], [8.902, 5.555, 21.735], [1.854, 0.555, 19.635], [5.403, 1.671, 23.191], [7.152, 8.215, 22.835], [3.651, 1.71, 21.239], [8.999, 3.11, 19.358], [7.154, 9.682, 21.441], [5.403, 6.92, 23.205], [5.232, 9.608, 17.501], [0.15, 2.967, 22.829], [5.332, 5.776, 19.524], [5.403, 10.798, 21.722], [0.154, 6.965, 21.253], [8.9, 9.366, 23.263], [1.9, 10.802, 21.728], [5.399, 4.112, 23.252], [7.118, 7.443, 19.236], [3.634, 5.882, 17.516], [8.931, 2.037, 15.127], [8.842, 5.828, 19.57], [1.9, 1.675, 23.196], [8.9, 10.802, 21.729], [7.342, 1.851, 19.094], [1.905, 5.555, 21.729], [8.996, 8.327, 19.318], [8.898, 1.672, 23.202], [3.366, 8.491, 17.447], [5.207, 8.364, 19.254], [2.529, 0.496, 15.491], [2.406, 2.951, 16.543], [0.546, 1.939, 15.567], [2.584, 10.65, 12.887], [4.438, 3.208, 18.148], [8.597, 9.294, 15.689], [1.987, 5.485, 15.635], [6.909, 1.636, 13.58], [7.077, 6.257, 17.632], [0.06, 5.824, 17.638], [1.867, 3.104, 19.168], [8.991, 9.816, 17.885], [2.701, 2.135, 12.532], [10.448, 8.492, 15.306], [3.64, 7.32, 15.786], [2.302, 0.908, 9.472], [7.333, 7.19, 15.66], [7.934, 3.583, 14.255], [7.601, 0.636, 15.402], [4.34, 1.745, 13.935]]}, "run_times": ["melt and quench of 2 cells with the learned potential PET-MAD, 64 runs (164 atoms): 2,049 to 6,253 s each on 4 vCPUs (AMD EPYC, Intel Xeon).", "r²SCAN relaxation in VASP, 128 runs (164 atoms): 1,185 to 4,456 s each on 16 vCPUs (AMD EPYC, Intel Xeon).", "HSE06 single point in VASP, 4 runs (164 atoms): 1,251 to 1,996 s each on 16 vCPUs (AMD EPYC, Intel Xeon)."]}